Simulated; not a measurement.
{"formula": "Cs2PaTeI5", "space_group": "I4mm", "property": "refractive index and optical absorption", "method": {"name": "r²SCAN+rVV10 by independent particles, moved to HSE06's gap, without excitons, local fields, phonons or spin–orbit coupling", "program": "dft", "known_error": "In our tests on 54 crystals with direct gaps over 1.2 eV, it missed the refractive index measured below the gap by 3% on average, while Abbe numbers were about a quarter too high, and absorption near the edge was often only half the measured."}, "notes": ["The onsets share the error of HSE06's gap. In our three tests on gaps that end in an empty f level, HSE06 without spin–orbit coupling lay 0 to 1.1 eV above the measured optical gap.", "The remaining notes are on the crystal's structure and ground state.", "Few compounds of Pa have been made, so a missing competing phase is likelier than usual.", "Where empty 5f levels set the gap, that in r²SCAN+rVV10 can be far narrower than a hybrid functional's, and we haven't tested it against measurement.", "With spin–orbit coupling a gap in r²SCAN+rVV10 is usually too narrow, so it needn't be nearer the real one than the gap without."], "caution": "Some of these results are doubtful; see the notes after them.", "structure": {"cell": {"a": 8.269, "c": 11.866}, "sites": [["Cs", "4b", 0, 0.5, 0], ["Pa", "2a", 0, 0, 0.2381], ["Te", "2a", 0, 0, 0.002], ["I", "2a", 0, 0, 0.4944], ["I", "8c", 0.2551, 0.2551, 0.251]], "relaxed_in": "r²SCAN+rVV10", "starting_structure": "a calculated one from the Alexandria database"}, "values": {"refractive_index_at_long_wavelengths": 2.13, "electronic_permittivity": 4.54, "refractive_index_at_589_nm": 2.36, "refractive_index_at_589_nm_by_polarisation": {"across c": 2.28, "along c": 2.51}, "birefringence_at_long_wavelengths": 0.131, "birefringence_at_589_nm": 0.229, "abbe_number": null, "onset_of_direct_absorption_at_1_per_μm_eV": 2.3, "onset_above_band_gap_eV": 0.27, "onset_of_direct_absorption_at_10_per_μm_eV": 2.7, "direct_absorption_at_589_nm_per_μm": 0.01, "efficiency_of_an_ideal_solar_cell_0.5_μm_thick_by_direct_absorption_percent": 14.5}, "ground_state": {"method": "r²SCAN+rVV10", "program": "dft", "energy_above_hull_meV_per_atom": 48, "magnetic_order": "none"}, "notes_on_the_results": {"notes": ["Every transition is moved up by 0.96 eV, which makes the least direct gap 2.10 eV, as in HSE06. The band gap in HSE06 is 2.03 eV, and without phonons nothing is absorbed between the two.", "The transition across r²SCAN+rVV10's least direct gap, at Γ, is forbidden or nearly so: its Kane energy 2|p|²/m is under 0.01 eV. The first transition at that point whose mean Kane energy is 1 eV or more lies 1.74 eV higher.", "The polarisations' onsets lie close together: their spread, from where one reaches 1 per μm to where all do, is 0.04 eV.", "Up to 9 eV, the mean ε₂, smoothed by 0.1 eV, has peaks of 3.6 at 3.0 eV, 3.3 at 4.5 eV, 3.7 at 5.3 eV and 5.7 at 8.7 eV.", "Light of 589 nm lies above the direct gap, so the index there is the real part of a complex one, which we haven't tested and which can change fast with the wavelength. The mean index rises by 0.2077 from 656 to 486 nm, for an Abbe number of 6.6, which doesn't count, since the crystal absorbs at or near those wavelengths.", "Sunlight (AM1.5G) offers 13.9 mA/cm² above the band gap of 2.03 eV, of which a film 500 nm thick on a mirror, with no reflection at its front, absorbs 9.1 by direct transitions. With only the radiative loss of a perfect absorber with that gap, a film's efficiency would be 14.5%.", "If p, d or f levels of Pa, Te and I form a band edge, spin–orbit coupling mixes them, which can brighten a weak or forbidden transition, though not one that parity forbids. r²SCAN+rVV10 misplaces the f levels of Pa, so the transitions from or to them are unreliable.", "Spin–orbit coupling, which is left out, narrows the least direct gap by 0.31 eV, and may move the onsets by as much. The absorption at 589 nm could then be much stronger. A solar cell's efficiency could be far from this one."]}, "run_times": {"this_property": ["HSE06 single point with band energies (9 atoms, 75 k-points, bands at 4 k-points): 5.7 min on 16 vCPUs (Intel Xeon).", "r²SCAN+rVV10 single point with independent-particle optics (9 atoms, 75 k-points, 145 bands, k·p interpolation between the k-points): 3.5 min on 4 vCPUs (Intel Xeon).", "r²SCAN+rVV10 single point with independent-particle optics (9 atoms, 75 k-points, 1 k-point for the optics, 30 empty bands): 2.4 min on 4 vCPUs (Intel Xeon).", "Together these used 1.9 vCPU-hours."]}}